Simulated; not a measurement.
{"formula": "Pb2NbO2(SeO3)2Cl", "space_group": "P2_1", "property": "point defect", "of": {"defect": "S on Cl's site"}, "method": {"name": "r²SCAN supercell at one k-point, searched from several starting structures in PBEsol, corrected for its size, and set against HSE06's band edges", "program": "VASP 6.6.1, with our DFT code for the band edges and the permittivity, and pydefect 0.10.1 for the correction", "known_error": "Twenty-four acceptors' levels were 0.26 eV from measured ones on average, and mostly too deep, and localised holes were up to 0.8 eV too deep; formation energies were 0.5 eV off for Schottky and Frenkel pairs, nearly all in halides, and a like calculation of neutral oxygen vacancies was 0.8 eV off."}, "notes": ["The remaining notes are on the crystal's structure and ground state.", "The gap in r²SCAN is typically 20 to 30% too narrow, by our tests."], "values": {"host_band_gap_eV": 3.59, "stable_charges": [3, 0, -1], "further_charges_may_be_stable": true, "transition_levels": [{"charges": "+3/0", "above_valence_band_eV": 1.46, "below_conduction_band_eV": 2.13}, {"charges": "0/-1", "above_valence_band_eV": 1.51, "below_conduction_band_eV": 2.09}], "formation_energy_with_fermi_level_at_valence_band_top_eV": {"+3": null, "+2": 1.28, "+1": 2.91, "0": 4.16, "-1": 5.67}, "formation_energy_with_fermi_level_in_mid_gap_eV": 3.87, "growth_for_these_energies": {"favours_the_defect": "most", "chemical_potentials_from_elements_at_0_K_eV": {"S": -2.69, "Cl": -1.31}, "in_equilibrium_with": ["elemental Se", "solid Pb₃(SeO₃)₂Cl₂ (structure by analogy)", "solid PbNb₂O₆ from the Materials Project", "solid PbSO₄", "solid PbSeO₃ from the Materials Project"]}, "unpaired_electrons": {"+3": null, "0": 1, "-1": 0}, "capture_of_a_carrier": {"charge_before": 0, "captures": "electron", "zero_phonon_line_eV": 2.09, "relaxation_energy_eV": 0.75, "mean_phonon_energy_meV": 32, "huang_rhys_factor": 23.1, "classical_barrier_to_nonradiative_capture_eV": 0.6, "emission_peak_if_radiative_eV": 1.34, "emission_width_at_300_K_eV": 0.49}}, "structure": {"cell": {"a": 8.656, "b": 5.429, "c": 10.803, "beta": 112.31}, "sites": [["Pb", "2a", 0.1837, 0, 0.202], ["Pb", "2a", 0.3122, 0.4523, 0.5213], ["Nb", "2a", 0.342, 0.4465, 0.9302], ["Se", "2a", 0.1142, 0.9479, 0.7932], ["Se", "2a", 0.483, 0.4443, 0.2715], ["Cl", "2a", 0.1421, 0.9306, 0.4523], ["O", "2a", 0.0918, 0.3998, 0.2654], ["O", "2a", 0.1262, 0.2184, 0.8807], ["O", "2a", 0.1759, 0.7344, 0.923], ["O", "2a", 0.3185, 0.3815, 0.1267], ["O", "2a", 0.3289, 0.505, 0.7648], ["O", "2a", 0.421, 0.6967, 0.3339], ["O", "2a", 0.4383, 0.2198, 0.3672], ["O", "2a", 0.4695, 0.1415, 0.9637]], "relaxed_in": "r²SCAN", "starting_structure": "a measured one from the Crystallography Open Database"}, "ground_state": {"method": "r²SCAN", "program": "our DFT code", "energy_above_hull_meV_per_atom": 0, "magnetic_order": "none"}, "notes_on_the_results": {"notes": ["Charges from +3 to −1 were calculated, in a supercell of 56 atoms whose images lie 10.2 Å apart. There, at one mean-value k-point, away from Γ, VASP relaxed a range of defect structures with PBEsol, and then, with r²SCAN, the best at each charge that the defect held. A relaxation stops, often at its first step in the second functional, once it is predicted to gain under 4 meV more in the first or 8 meV in the second, and that gain is counted. One that runs out of steps may have up to 50 meV left. The size correction (after Kumagai and Oba) uses a static permittivity of 13 to 29 by axis.", "Aligned by the mean electrostatic potential, HSE06's valence-band top lies 0.47 eV below r²SCAN's, and its conduction-band bottom 0.40 eV above r²SCAN's, whose gap is 2.73 eV with the supercell's settings. These values leave out spin–orbit coupling, which hardly changes the ground state's gap. Unless it is said below, a deep level stays put while those edges move, so its depth changes by that edge's shift.", "The level (+3/0) takes more than one electron at once (negative U), and there the charge +2 lies 0.05 eV higher and +1 lies 0.22 eV higher. At the level (0/−1) the hole is localised on a single S (one with 3 Pb neighbours), though it is at the point of spreading. Its energy is taken from the orbital that it empties, in the distorted cell with that orbital filled, since r²SCAN would spread it out, and moves with the valence-band top from r²SCAN to HSE06.", "At a charge of −1, it has 3 Pb at 2.71 to 2.92 Å, 4 O at 3.25 to 3.51 Å and 1 Se at 3.40 Å, where Cl had 3 Pb at 2.89 to 3.15 Å, 4 O at 3.18 to 3.45 Å and 1 Se at 3.48 Å. At a charge of +3, with two unpaired electrons and 81% of the atoms' spin on one S and one O, it has 2 O at 1.49 to 3.58 Å, 2 Pb at 3.07 to 3.30 Å and 1 Se at 3.46 Å, where Cl had 3 Pb at 2.89 to 3.15 Å, 4 O at 3.18 to 3.45 Å and 1 Se at 3.48 Å (of which 1 Pb is now 4.04 Å away and 2 O are now 3.73 to 3.79 Å away), and lies 0.5 Å off the site, and one O atom has moved 2.5 Å towards the defect's site. At a charge of 0 the defect has the localised hole. 54% of its orbital is on one S, with 21% in all on two Pb nearby. The S's 3 bonds to Pb, of 2.71 to 2.92 Å, lengthen by between 0.08 and 0.24 Å. The S moves 0.22 Å relative to those neighbours. Farther out, one Cl at 5.35 Å moves most, by 0.41 Å.", "At a charge of 0 the defect can capture an electron from the conduction-band bottom, which frees 2.09 eV. The atoms then move, and give 0.75 eV to phonons, so the emission peaks at 1.34 eV. Of that relaxation, 0.33 eV is the correction for the cell's size, mostly for the ions' polarisation beyond it. The motion and its forces are only those within the cell. By the forces that set off that motion, the phonons' mean energy is 32 meV, and so the Huang–Rhys factor is 23. That makes the band 0.37 eV wide at half its height in the cold, and 0.49 eV at 300 K. The two states' parabolas cross 0.60 eV up, which is the classical barrier to capture without light. Any error in HSE06's gap passes into these energies. For the capture's relaxation, the trapped hole's structure was relaxed again, with a looser limit on the hole's spread, until its atoms came to rest. It then has 66% of its orbital on its two leading atoms, and is bound 0.08 eV more deeply. Its level and structure as given here, and the energy that is freed, are from before that last step. Stiff modes rule the phonons' mean energy, so the Huang–Rhys factor is a lower bound. The electron is taken from its band's edge, though by this method it first traps itself in this crystal, by 0.17 eV, which would lower the zero-phonon line by as much. In our tests in GaN, this method's emission peaks were 0.15 to 0.9 eV too low.", "As a check, the structure that traps the hole was relaxed in r²SCAN without it, at a charge of −1. It ended level with the state that is counted, or 0.01 eV below it with the size correction. The values leave that gain out.", "By this method a hole also traps itself in the perfect crystal, by 0.62 eV, so no more than the rest of its depth binds it to the defect.", "Cl₂ and O₂ are taken as no richer than at 1000 K and 1 bar, and all else is at 0 K. With the Fermi level near enough to the valence-band top its energy may be below zero, and if so it would form until it had pushed the Fermi level back.", "No charge more positive than +3 was calculated, though it may reach one, so a level may be missing, and the formation energy too high. Each charge's spin was chosen at a k-point that splits degenerate levels, and in PBEsol unless another came close there, so a higher one may be the true one. Only the nearest neighbours are listed, so longer bonds may be left out. In such a compound of Nb and Pb, HSE06's gap may be too wide as well as too narrow, and the levels' depths err with it. The edges' error also passes into the formation energies of charged states, and of those with a shallow or localised carrier.", "At one or more charges, the potentials at the distant atoms, on which the correction for the supercell's size is aligned, disagree among themselves. So that correction is unusually uncertain there, and the values that it's likeliest to spoil aren't given.", "With two or more holes, this defect may have a lower structure than the search found, since the atoms around it can then bond or move in more ways than were tried. So the values that this is likeliest to change aren't given, and the others are for the structures that were found."]}, "run_times": {"this_property": ["Our DFT code, r²SCAN single point (28 atoms, 24 k-points): 23 s on 4 vCPUs (AMD EPYC).", "Our DFT code, r²SCAN single point (28 atoms, 96 k-points): 22 s on 16 vCPUs (AMD EPYC).", "Our DFT code, HSE06 single point with band energies (28 atoms, 30 k-points, bands at 2 k-points): 3.6 min on 32 vCPUs (Intel Xeon).", "Our DFT code, r²SCAN single point with band energies (28 atoms, 50 k-points, bands at 4 k-points): 15 s on 16 vCPUs (AMD EPYC).", "Our DFT code, r²SCAN DFPT Γ-point phonons, permittivity and Born charges with their ground state (28 atoms, 36 k-points, further k-points of its own for the field's response): 2.9 min on 16 vCPUs (AMD EPYC).", "pydefect, finite-size charge corrections, 31 runs: 2 to 4 s each on 4 vCPUs, summing to 89 s.", "Its runs, timed or not, include those on the perfect crystal, and any on an element, but not those behind its hull of competing phases."]}}